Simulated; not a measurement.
{"formula": "Fr4Tl5As", "space_group": "I4", "property": "relaxed structure and formation energy", "method": {"name": "r²SCAN", "program": "our DFT code", "known_error": "On alloys and other crystals with few anions or none in our tests, it missed measured formation enthalpies by 0.05 eV per atom and volumes by 1.5% on average."}, "notes": ["DFT took every step of the relaxation. No distortion of lower symmetry was looked for, except any that an order of spins or orbitals brings, so the crystal may be unstable against one.", "The values with spin–orbit coupling rest on a further run, with no atom moved. All the others leave it out. In our tests on six compounds, our DFT code and VASP differed by 0.01 eV per atom on average in the coupling's effect on the formation energy.", "The hull is built from a list of measured and predicted phases of these elements, in the same method. Most of those were relaxed by a learned potential and then loosely by DFT, which in a few left the potential's cell as it was.", "A label such as Tl1 counts that element's sites, in the structure's order.", "Our list of phases has no other structure of this formula, so none was compared.", "Nearly all the compounds of Fr from which the hull is built are copies of like elements' compounds, so a missing competing phase is likelier than usual.", "Francium has no stable isotope, so this crystal is radioactive.", "With spin–orbit coupling a gap in r²SCAN is usually too narrow, so it needn't be nearer the real one than the gap without."], "caution": "Some of these results are doubtful; see the notes after them.", "values": {"formation_energy_eV_per_atom": -0.238, "energy_above_hull_meV_per_atom": 1, "band_gap_eV": 0.48, "gap_is_direct": false, "least_direct_gap_eV": 0.67, "density_g_per_cm3": 6.66, "volume_Å3_per_atom": 49.57, "magnetic_order": "none", "formation_energy_with_spin_orbit_eV_per_atom": -0.265, "band_gap_with_spin_orbit_eV": 0.36, "least_direct_gap_with_spin_orbit_eV": 0.57, "dimensions_of_bonding": 3, "is_polar": true, "nearest_neighbours_Å": {"Tl–As": 2.89, "Tl–Tl": 3.04, "Fr–Tl": 3.97}, "neighbours": {"Fr": "6 Tl at 3.97 to 4.21 Å, 1 As at 4.05 Å and 3 Fr (2 at 4.60 and 1 at 4.99 Å)", "Tl1": "4 Tl at 3.04 Å, 1 As at 3.21 Å and 4 Fr at 3.98 Å", "Tl2": "1 As at 2.89 Å, 3 Tl (1 at 3.04 and 2 at 3.52 Å) and 5 Fr (1 at 3.97, 3 at 4.13 and 1 at 4.21 Å)", "As": "5 Tl (4 at 2.89 and 1 at 3.21 Å) and 4 Fr at 4.05 Å"}, "lowest_mixture_of_other_formulas": [{"formula": "Fr8Tl11", "space_group": "R-3c", "share_of_atoms": 0.691, "formation_energy_eV_per_atom": -0.182, "structure_is_by_analogy": true}, {"formula": "FrTlAs", "space_group": "P-1", "share_of_atoms": 0.273, "formation_energy_eV_per_atom": -0.367, "structure_is_by_analogy": true}, {"formula": "Fr2TlAs", "space_group": "Amm2", "share_of_atoms": 0.036, "formation_energy_eV_per_atom": -0.367, "structure_is_by_analogy": true}], "energy_above_that_mixture_meV_per_atom": 1}, "structure": {"cell": {"a": 11.187, "c": 7.922}, "sites": [["Fr", "8c", 0.0586, 0.2846, 0], ["Tl", "2a", 0, 0, 0.7104], ["Tl", "8c", 0.0726, 0.2102, 0.4894], ["As", "2a", 0, 0, 0.3047]], "relaxed_in": "r²SCAN", "before_relaxation": {"source": "a guess, made by putting other elements into another crystal's structure, with its cell estimated from like compounds, by learned potentials and a fit to DFT's volumes", "space_group": "I4", "cell": {"a": 11.202, "c": 7.918}, "sites": [["Fr", "8c", 0.0623, 0.2796, 0], ["Tl", "2a", 0, 0, 0.7114], ["Tl", "8c", 0.0743, 0.213, 0.4875], ["As", "2a", 0, 0, 0.2984]]}}, "notes_on_the_results": {"notes": ["With a gap as narrow as this crystal's, r²SCAN can put the wrong valley lowest, as it does in Ge.", "Started from a learned potential's guess instead, DFT relaxes the crystal into another form, which isn't clearly lower.", "The formation energy is relative to bcc Fr (a calculated form, as the solid has never been made), hcp Tl and black As (not its usual form).", "The relaxed crystal is itself among the listed phases, one built by analogy with a form of Cs₄Tl₅As.", "No moments survive from a start with parallel spins.", "The band gap is indirect, from a point near k = (0.25, 0.7, 0) to a point near k = (0, 0, 0.5). The least direct gap lies at the zone-boundary point k = (0.5, 0, 0.5). Here k is in the reciprocal axes of the conventional cell.", "Spin–orbit coupling changes the gap by at most a third, and on average narrows the direct gaps by under a third of the least one, so the bands are taken not to be inverted by it.", "In r²SCAN, a gap as narrow as this crystal's is often half the real one, or less."]}, "run_times": {"relaxation_and_ground_state": ["The learned potential PET-MAD, first guess at the structure, which DFT may not use (10 atoms): 16 s on 4 vCPUs (AMD EPYC).", "Our DFT code, r²SCAN single point, 3 runs (10 atoms): from 22 s (32 k-points) to 54 s (3×3×3 k-mesh, spin-polarised) on 4 vCPUs (Intel Xeon), summing to 2.1 min.", "Our DFT code, r²SCAN relaxation, 4 runs (10 atoms): from 20 s (96 k-points, 2 steps) to 2.0 min (45 k-points, 13 steps) on 16 vCPUs, summing to 3.5 min.", "Our DFT code, r²SCAN relaxation (10 atoms, 3×3×3 k-mesh, 4 steps): 60 s on 4 vCPUs (Intel Xeon).", "Our DFT code, r²SCAN single point with band energies, 2 runs (10 atoms, 45 k-points): 20 s (bands at 42 k-points) and 22 s (bands at 40 k-points) on 16 vCPUs (Intel Xeon).", "Our DFT code, r²SCAN single point with band energies (10 atoms, 45 k-points, bands at 15 k-points): 40 s on 4 vCPUs (Intel Xeon).", "Our DFT code, r²SCAN+SOC single point with band energies, 2 runs (10 atoms, 32 k-points): 77 s (bands at 12 k-points) and 17 min (with a search for the band edges over many further k-points) on 16 vCPUs.", "Together these used 6.2 vCPU-hours."]}}